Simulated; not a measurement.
{"formula": "Ni2GaAl4", "space_group": "R-3m", "property": "relaxed structure and formation energy", "method": {"name": "r²SCAN", "program": "dft", "known_error": "On alloys and other crystals with few anions or none in our tests, it missed measured formation enthalpies by 0.05 eV per atom and volumes by 1.5% on average. Its competing phases and elements may have used any of our builds. Put on one zero, their energies agreed within 0.13 meV per atom in nine of ten, but about one magnetic run in fifty ended in another state."}, "notes": ["A learned potential took the relaxation's first steps, and DFT finished it. No distortion of lower symmetry was looked for, except any that an order of spins or orbitals brings, so the crystal may be unstable against one.", "The hull is built from a list of measured and predicted phases of these elements, in the same method. Most of those were relaxed by a learned potential and then loosely by DFT, which in a few left the potential's cell as it was.", "In our tests the cohesive energies of 22 transition metals missed by 0.4 eV per atom on average, and a compound carries its elements' errors in proportion.", "The states at the Fermi level are averaged over about 0.1 eV.", "A label such as Al1 counts that element's sites, in the structure's order.", "The formation energy is relative to ferromagnetic fcc Ni, α-Ga and fcc Al.", "Our list of phases has no other structure of this formula, so none was compared."], "values": {"formation_energy_eV_per_atom": -0.362, "energy_above_hull_meV_per_atom": 102, "cohesive_energy_eV_per_atom": 4.15, "band_gap_eV": 0.0, "states_at_fermi_level_per_eV_per_atom": 0.41, "unenhanced_sommerfeld_coefficient_mJ_per_K2_per_mol_of_atoms": 0.96, "density_g_per_cm3": 4.47, "volume_Å3_per_atom": 15.66, "magnetic_order": "none", "dimensions_of_bonding": 3, "is_polar": false, "nearest_neighbours_Å": {"Ni–Ga": 2.35, "Ni–Al": 2.39}, "neighbours": {"Ni": "1 Ga at 2.35 Å and 7 Al (3 at 2.39, 1 at 2.46 and 3 at 2.47 Å)", "Ga": "2 Ni at 2.35 Å (180° apart) and 6 Al at 2.81 Å", "Al1": "4 Ni (1 at 2.46 and 3 at 2.47 Å) and 6 Al (3 at 2.74 and 3 at 2.82 Å)", "Al2": "3 Ni at 2.39 Å, 3 Ga at 2.81 Å and 3 Al at 2.82 Å"}, "shortest_distances_of_other_pairs_Å": {"Ni–Ni": 3.95, "Ga–Ga": 3.95}, "lowest_mixture_of_other_formulas": [{"formula": "Ni2Al3", "space_group": "P-3m1", "share_of_atoms": 0.571, "formation_energy_eV_per_atom": -0.64, "structure_is_from": "the Materials Project"}, {"formula": "NiGaAl4", "space_group": "I4_1/amd", "share_of_atoms": 0.343, "formation_energy_eV_per_atom": -0.289, "structure_is_by_analogy": true}, {"formula": "Ga", "share_of_atoms": 0.086}], "energy_above_that_mixture_meV_per_atom": 102}, "structure": {"cell": {"a": 3.951, "c": 24.322}, "sites": [["Ni", "6c", 0, 0, 0.0968], ["Ga", "3a", 0, 0, 0], ["Al", "6c", 0, 0, 0.1979], ["Al", "6c", 0, 0, 0.4006]], "relaxed_in": "r²SCAN", "before_relaxation": {"source": "a calculated one from the Alexandria database", "space_group": "R-3m", "cell": {"a": 3.999, "c": 24.41}, "sites": [["Ni", "6c", 0, 0, 0.097], ["Ga", "3a", 0, 0, 0], ["Al", "6c", 0, 0, 0.1981], ["Al", "6c", 0, 0, 0.4016]]}}, "notes_on_the_results": {"notes": ["No lower state came from starting with parallel or opposed spins."]}, "run_times": {"relaxation_and_ground_state": ["The learned potential PET-OMat, first guess at the structure, which DFT may not use (7 atoms): 14 s on 4 vCPUs (AMD EPYC).", "r²SCAN single point, 9 runs: from 7 s (7 atoms, 392 k-points, light settings) to 19 s (14 atoms, 196 k-points, spin-polarised, light settings) on 4 vCPUs (Intel Xeon), summing to 2.0 min.", "r²SCAN single point, 2 runs (14 atoms, 196 k-points, spin-polarised, light settings): 5 to 16 s each on 16 vCPUs.", "r²SCAN relaxation (7 atoms, 392 k-points, 6 steps): 17 s on 4 vCPUs (Intel Xeon).", "r²SCAN single point with band energies (7 atoms, 400 k-points, bands at 276 k-points): 7 s on 16 vCPUs (AMD EPYC).", "Together these used 17 vCPU-minutes."]}}